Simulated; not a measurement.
{"formula": "Ba3Ti2VO8", "space_group": "P-3m1", "property": "Bader charges", "method": {"name": "r²SCAN+U (U = 1.4 eV on Ti and 1 eV on V), with Bader's analysis of the density", "program": "our DFT code", "known_error": "In our tests on over 100 crystals, our DFT code's and VASP's mean charges of an element differed by 0.01 e in the median, and by about 0.3 e at most, in perchlorates, where our DFT code's match a calculation with all the electrons."}, "notes": ["Sites are numbered by element in the order of the structure's list, and are given only where an element's atoms differ by 0.05 e or more.", "A Bader charge is not an oxidation state: in a salt it's usually smaller, and in an alloy it also counts how the atoms share the space.", "Our own script averages the atoms' charges, and gives any maximum of the density on a bond between two like atoms of a non-metal or metalloid to those atoms.", "The remaining notes are on the crystal's structure and ground state.", "In our tests on oxides, the gap in r²SCAN with a U missed measured ones by 0.5 eV on average, and was about as often too wide as too narrow.", "r²SCAN+U can choose the wrong magnetic order, or give one to a crystal that really has none."], "caution": "The crystal's structure or ground state is in some doubt; see the notes after the results.", "values": {"mean_charges_e": {"Ba": 1.57, "Ti": 2.18, "V": 1.59, "O": -1.34}, "charges_of_unlike_sites_e": {"Ba1": 1.62, "Ba2": 1.55}, "mean_basin_volumes_Å3": {"Ba": 23.3, "Ti": 8.1, "V": 9.8, "O": 15.2}}, "structure": {"cell": {"a": 5.8, "c": 7.472}, "sites": [["Ba", "1a", 0, 0, 0], ["Ba", "2d", "1/3", "2/3", 0.3502], ["Ti", "2d", "1/3", "2/3", 0.7807], ["V", "1b", 0, 0, 0.5], ["O", "2d", "1/3", "2/3", 0.0187], ["O", "6i", 0.1666, 0.8334, 0.6811]], "relaxed_in": "r²SCAN+U (U = 1.4 eV on Ti and 1 eV on V)", "starting_structure": "a calculated one from the Alexandria database"}, "ground_state": {"method": "r²SCAN+U", "program": "our DFT code", "energy_above_hull_meV_per_atom": 26, "magnetic_order": "antiferromagnetic"}, "notes_on_the_results": {"notes": ["The remaining notes are on the crystal's structure and ground state.", "The lowest calculated mixture of competing phases rests on the fitted energy of V, with which that metal's compounds are usually off by 0.1 eV for each of its atoms, and seldom by over 0.3. Alloys and other metal-rich compounds of V are left out in r²SCAN+U, and one of them might lower the mixture."]}, "run_times": {"this_property": ["Our DFT code, r²SCAN+U single point with Bader charges (28 atoms, 144 k-points, spin-polarised): 59 s on 16 vCPUs (AMD EPYC)."]}}